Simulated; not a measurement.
{"formula": "Rb3Li2TiF9", "space_group": "P-3m1", "property": "orbital make-up of the electronic states", "method": {"name": "r²SCAN, with Löwdin's projections of the states", "program": "our DFT code", "known_error": "In our tests on 61 crystals, our DFT code and VASP agreed within 0.05 eV on a centre and 1 point on a share nine times in ten, but another choice of orbitals often changes a share by 10 to 60% of itself, and typically moves a centre by 0.1 eV, or by 0.3 for an early metal's d and 0.7 for a metal's p."}, "notes": ["Our DFT code projects the states on free atoms' orbitals, made orthogonal by Löwdin's method, and our own script averages over energy, so counts and shares are approximate.", "A shell's centre is the mean energy of the middle 80% of its filled states, over all its element's atoms, and its marks are the means around their 10% and 90% points. Its count includes its share of the bonds, so a formally empty shell has one too.", "What a shell has below the lowest energy that is counted, as in the 2s bands of N, O and F, is left out, so its count can be short.", "Energies are from the valence-band top, and states are counted down to −12 eV, or −17 for Rb 4p. A shell may have gaps between its marks, so its centre is a mean and needn't be a level. Weight in a distant band can pull a mark far out, and the centre too.", "The shares of the highest filled and the lowest empty state are means over any states that are degenerate with them. Those within 0.3 eV can differ, since a flatter band nearby can outweigh that state.", "The rest of the states lies in shells that aren't named, such as most elements' outer s, or in no orbital, as between the atoms. Most metals' empty p shells aren't projected on, so their neighbours' counts and shares take in part of that weight.", "These states are calculated without spin–orbit coupling, which would split Rb 4p.", "The remaining notes are on the crystal's structure and ground state.", "The gap of a halide in r²SCAN is typically 25 to 35% too narrow, by our tests."], "values": {"filled_shells": {"Rb 4p": {"electrons_per_atom": 6.0, "centre_eV": -7.32, "lower_mark_eV": -7.5, "upper_mark_eV": -6.8}, "Ti 3d": {"electrons_per_atom": 1.8, "centre_eV": -3.92, "lower_mark_eV": -4.4, "upper_mark_eV": -3.6}, "F 2p": {"electrons_per_atom": 5.7, "centre_eV": -2.08, "lower_mark_eV": -3.9, "upper_mark_eV": -0.4}}, "shares_within_0.3_eV_of_the_valence_band_top_percent": {"F 2p": 98, "the rest": 2}, "shares_within_0.3_eV_of_the_conduction_band_bottom_percent": {"Ti 3d": 81, "F 2p": 16, "the rest": 3}, "shares_of_the_highest_filled_state_percent": {"F 2p": 100}, "shares_of_the_lowest_empty_state_percent": {"Ti 3d": 81, "F 2p": 15, "the rest": 4}}, "structure": {"cell": {"a": 5.876, "c": 7.453}, "sites": [["Rb", "1a", 0, 0, 0], ["Rb", "2d", "1/3", "2/3", 0.3094], ["Li", "2d", "1/3", "2/3", 0.9035], ["Ti", "1b", 0, 0, 0.5], ["F", "3e", 0.5, 0, 0], ["F", "6i", 0.1506, 0.8494, 0.6447]], "relaxed_in": "r²SCAN", "starting_structure": "a calculated one from the Alexandria database"}, "ground_state": {"method": "r²SCAN", "program": "our DFT code", "energy_above_hull_meV_per_atom": 22, "magnetic_order": "none"}, "notes_on_the_results": {"notes": ["The highest energy at which Rb 4p holds most of the states is −6.92 eV, and the next band begins 2.55 eV above that."]}, "run_times": {"this_property": ["Our DFT code, r²SCAN single point with density of states (15 atoms, 100 k-points, 968-point k-mesh for the density of states): 17 s on 16 vCPUs (Intel Xeon)."]}}